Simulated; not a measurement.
{"material": "Pd(111) on Ta₂O₅(110) (B-type pentoxide structure)", "family": "metal films on oxides and halides", "design": {"metal": "Pd(111)", "substrate": "Ta2O5(110)"}, "interface": "Pd(111) on Ta₂O₅(110) (B-type pentoxide structure)", "metal_structure": "fcc", "model": "A clean film on a clean face, at 0 K. It is strained to a common cell with at least six of its atoms to a layer, and never to a smaller one or a multiple of that, even where the two lattices match, so it usually meets the face at many different sites. The work of adhesion is the work to part them, or twice the metal's surface energy if that is less. The contact angle follows from it by the Young–Dupré equation.", "method": "r²SCAN+rVV10 with PAW at 450 eV, in the DFT code. The learned potential PET-MAD searched for the face's reconstruction and the film's placing, and DFT relaxed the lowest that it found, with the ceramic's lower half held and the film's outer layers rigid. There is no dipole correction. Each material's crystal and surface energy, and an insulator's band edges, were calculated once beforehand, and aren't among this design's timed runs.", "check_against_measurements": {"summary": "The work of adhesion was compared with published wetting, mostly read at second hand (Harding 1970, Ogino 1973, Li 1992, Gladkikh 2015, and others). Nearly all is of liquid drops, whose works were divided by 0.78, the median ratio of the liquids' measured tensions to the calculated surface energies. On 46 pairs, changes were 0.73 J/m² off, against 0.84 for predicting none, but changes of substrate alone were no better than predicting none, and Fe, Co and Ni on silica came out about 1 J/m² too low. So the least change is supported only for a change of metal. A single contact angle, fitted to all pairs, does better, at 0.60. Pairs that reacted in the laboratory were left out, though some are allowed here, such as Ti on MgO. The angle was not scored, and the height and the barrier are unchecked. Three pairs that were found later, on Y₂O₃ and BaTiO₃, were missed by 0.4 to 0.6 J/m², and leave those figures nearly as they are. Only 16 of the listed crystals were compared, so the rest are unchecked, as are films of Sb, Bi and compounds.", "properties": {"work of adhesion": {"bar": "missed, with an error in a change of 0.73 J/m² where at most 0.45 was allowed, and 73% of signs right where 80% were needed", "least_change_taken_as_resolved": "0.8 J/m²"}}, "failed": {"a work of adhesion's change between two substrates": "an error in a change of 0.68 J/m², against a bar of 0.45 and 0.60 for predicting no change"}}, "warnings": ["There is no Hubbard U, and no spin unless the metal is a magnet, so electrons that pass to the oxide's cations are poorly described."], "work_of_adhesion_J_per_m2": 1.23, "work_to_part_J_per_m2": 1.23, "work_to_part_before_sides_relax_J_per_m2": 1.53, "work_to_part_by_PET_MAD_J_per_m2": 0.82, "given_back_as_sides_relax_J_per_m2": {"film": 0.02, "ceramic": 0.28}, "contact_angle_degrees": 110, "metal_surface_energy_J_per_m2": 1.89, "ceramic_surface_energy_mean_of_both_faces_J_per_m2": 1.43, "first_layer_above_highest_ceramic_atom_angstrom": 2.02, "first_layer_to_nearest_ceramic_atom": {"Pd–O": {"least_angstrom": 2.09, "mean_angstrom": 2.73, "film_atoms": 16, "film_atoms_near_the_least": 6, "near_means_within_angstrom": 0.35}, "Pd–Ta": {"least_angstrom": 2.66, "mean_angstrom": 3.26, "film_atoms": 16, "film_atoms_near_the_least": 6, "near_means_within_angstrom": 0.35}}, "in_the_top_angstrom_of_a_cell_of_the_bare_face": "2 O and 1 Ta", "area_angstrom2": 110.0, "film_principal_strains": [0.0553, -0.0066], "angle_as_laid_between_film_shortest_in_plane_bond_and_face_shortest_repeat_degrees": 0.0, "k_mesh": [5, 2, 1], "electron_barrier_with_HSE06_edges_eV": 2.37, "ceramic_HSE06_gap_on_its_mesh_eV": 4.79, "barrier_range_over_the_middle_atoms_eV": 0.74, "barrier_definition": "The bulk's HSE06 conduction edge, lined up on the electrostatic potential at the slab's middle atoms, less the slab's r²SCAN+rVV10 Fermi level. The range is the span of those atoms' line-ups. That span is between single sites of a thin, relaxed slab, and isn't the mean's error. In 173 test designs the innermost atoms alone moved the mean by at most about 0.25 eV.", "bulk_HSE06_and_r2SCAN_edges_seconds_on_16_CPUs": 100, "crystals": ["Ta₂O₅ is indexed in C2/c, with a = 12.782 Å, b = 4.846 Å, c = 5.512 Å, β = 104.2°, as DFT relaxed it. It started from the Crystallography Open Database's entry 1528678, of Nb2O5, which PET-MAD relaxed first."], "structure_relaxed_by_PET_MAD": {"cell_angstrom": [[5.512, 0.0, 0.0], [0.807, 19.957, 0.0], [0.0, 0.0, 28.059]], "elements": ["O", "O", "O", "Ta", "Ta", "Ta", "O", "O", "O", "O", "O", "O", "O", "O", "O", "Ta", "Ta", "Ta", "O", "O", "O", "O", "O", "O", "Ta", "Ta", "Ta", "O", "O", "O", "O", "O", "O", "O", "O", "O", "Ta", "Ta", "Ta", "O", "O", "O", "O", "O", "O", "Ta", "Ta", "Ta", "O", "O", "O", "O", "O", "O", "O", "O", "O", "Ta", "Ta", "Ta", "O", "O", "O", "O", "O", "O", "Ta", "Ta", "Ta", "O", "O", "O", "O", "O", "O", "O", "O", "O", "Ta", "Ta", "Ta", "O", "O", "O", "Pd", "Pd", "Pd", "Pd", "Pd", "Pd", "Pd", "Pd", "Pd", "Pd", "Pd", "Pd", "Pd", "Pd", "Pd", "Pd", "Pd", "Pd", "Pd", "Pd", "Pd", "Pd", "Pd", "Pd", "Pd", "Pd", "Pd", "Pd", "Pd", "Pd", "Pd", "Pd", "Pd", "Pd", "Pd", "Pd", "Pd", "Pd", "Pd", "Pd", "Pd", "Pd", "Pd", "Pd", "Pd", "Pd", "Pd", "Pd", "Pd", "Pd", "Pd", "Pd", "Pd", "Pd", "Pd", "Pd", "Pd", "Pd", "Pd", "Pd", "Pd", "Pd", "Pd", "Pd"], "positions_angstrom": [[5.238, 4.627, 5.5], [3.67, 11.279, 5.5], [2.101, 17.931, 5.5], [0.214, 2.833, 6.097], [4.158, 9.485, 6.097], [2.589, 16.138, 6.097], [0.276, 0.993, 5.628], [4.22, 7.646, 5.628], [2.652, 14.298, 5.628], [2.724, 0.576, 6.55], [1.156, 7.229, 6.55], [5.099, 13.881, 6.55], [1.899, 3.075, 6.663], [5.842, 9.727, 6.663], [4.274, 16.38, 6.663], [5.02, 6.116, 6.748], [3.451, 12.768, 6.748], [1.883, 19.42, 6.748], [4.558, 2.713, 7.479], [2.99, 9.365, 7.479], [1.421, 16.017, 7.479], [3.505, 5.5, 7.644], [1.936, 12.152, 7.644], [5.88, 18.804, 7.644], [2.895, 1.831, 7.968], [1.326, 8.483, 7.968], [5.27, 15.136, 7.968], [0.696, 5.204, 8.106], [4.64, 11.856, 8.106], [3.071, 18.508, 8.106], [1.092, 0.964, 8.439], [5.036, 7.617, 8.439], [3.467, 14.269, 8.439], [3.882, 0.627, 9.082], [2.314, 7.279, 9.082], [0.745, 13.931, 9.082], [2.202, 5.169, 9.203], [0.634, 11.821, 9.203], [4.577, 18.474, 9.203], [2.566, 3.295, 9.241], [0.997, 9.947, 9.241], [4.941, 16.599, 9.241], [5.355, 2.977, 10.266], [3.794, 9.64, 10.255], [2.216, 16.286, 10.233], [0.131, 1.142, 10.214], [4.078, 7.809, 10.205], [2.53, 14.457, 10.209], [3.991, 5.605, 10.289], [2.436, 12.268, 10.27], [0.851, 18.921, 10.265], [1.275, 5.327, 10.952], [5.239, 11.988, 10.952], [3.639, 18.618, 10.944], [1.701, 1.113, 11.216], [5.654, 7.776, 11.207], [4.1, 14.436, 11.216], [4.952, 4.459, 11.497], [3.396, 11.135, 11.485], [1.792, 17.758, 11.471], [4.431, 0.794, 11.744], [2.877, 7.469, 11.725], [1.326, 14.12, 11.727], [3.401, 3.573, 12.206], [1.839, 10.287, 12.204], [5.717, 16.932, 12.161], [2.823, 0.177, 12.503], [1.272, 6.848, 12.478], [5.245, 13.499, 12.497], [0.568, 3.308, 12.876], [4.533, 9.976, 12.85], [2.868, 16.557, 12.845], [5.157, 5.76, 12.876], [3.604, 12.426, 12.861], [1.993, 19.046, 12.845], [2.161, 5.488, 13.727], [0.603, 12.174, 13.775], [4.465, 18.75, 13.773], [2.193, 3.528, 13.615], [0.629, 10.202, 13.614], [4.499, 16.798, 13.558], [2.558, 1.518, 13.872], [1.065, 8.231, 13.826], [5.015, 14.873, 13.845], [5.378, 15.596, 15.88], [4.562, 33.008, 15.906], [5.534, 20.62, 15.943], [4.041, 18.165, 15.87], [8.101, 15.632, 15.885], [7.348, 32.963, 15.848], [5.646, 25.562, 15.843], [4.233, 23.098, 15.979], [8.274, 20.666, 15.881], [6.805, 18.113, 15.872], [5.791, 30.534, 16.023], [4.363, 28.084, 15.919], [8.409, 25.562, 15.862], [6.935, 23.091, 15.941], [8.579, 30.522, 15.935], [7.112, 28.061, 15.914], [6.605, 16.503, 18.086], [5.886, 33.96, 18.112], [6.82, 21.49, 18.142], [5.356, 18.99, 18.13], [3.856, 16.538, 18.087], [8.634, 33.96, 18.07], [6.999, 26.466, 18.097], [5.54, 24.013, 18.142], [4.063, 21.482, 18.161], [8.1, 19.028, 18.088], [7.183, 31.466, 18.151], [5.714, 28.93, 18.148], [4.238, 26.46, 18.1], [8.287, 23.998, 18.135], [4.413, 31.484, 18.162], [8.467, 28.953, 18.143], [7.946, 17.386, 20.312], [6.467, 14.892, 20.312], [8.148, 22.376, 20.312], [6.669, 19.881, 20.312], [5.19, 17.386, 20.312], [3.711, 14.892, 20.312], [8.35, 27.365, 20.312], [6.871, 24.87, 20.312], [5.392, 22.376, 20.312], [3.913, 19.881, 20.312], [8.551, 32.354, 20.312], [7.072, 29.859, 20.312], [5.594, 27.365, 20.312], [4.115, 24.87, 20.312], [5.795, 32.354, 20.312], [4.316, 29.859, 20.312], [5.123, 15.723, 22.559], [4.451, 33.185, 22.559], [5.325, 20.712, 22.559], [3.846, 18.218, 22.559], [7.879, 15.723, 22.559], [7.207, 33.185, 22.559], [5.526, 25.702, 22.559], [4.047, 23.207, 22.559], [8.081, 20.712, 22.559], [6.602, 18.218, 22.559], [5.728, 30.691, 22.559], [4.249, 28.196, 22.559], [8.282, 25.702, 22.559], [6.804, 23.207, 22.559], [8.484, 30.691, 22.559], [7.005, 28.196, 22.559]]}, "structure_relaxed_by_DFT": {"cell_angstrom": [[5.512, 0.0, 0.0], [0.807, 19.957, 0.0], [0.0, 0.0, 28.059]], "elements": ["O", "O", "O", "Ta", "Ta", "Ta", "O", "O", "O", "O", "O", "O", "O", "O", "O", "Ta", "Ta", "Ta", "O", "O", "O", "O", "O", "O", "Ta", "Ta", "Ta", "O", "O", "O", "O", "O", "O", "O", "O", "O", "Ta", "Ta", "Ta", "O", "O", "O", "O", "O", "O", "Ta", "Ta", "Ta", "O", "O", "O", "O", "O", "O", "O", "O", "O", "Ta", "Ta", "Ta", "O", "O", "O", "O", "O", "O", "Ta", "Ta", "Ta", "O", "O", "O", "O", "O", "O", "O", "O", "O", "Ta", "Ta", "Ta", "O", "O", "O", "Pd", "Pd", "Pd", "Pd", "Pd", "Pd", "Pd", "Pd", "Pd", "Pd", "Pd", "Pd", "Pd", "Pd", "Pd", "Pd", "Pd", "Pd", "Pd", "Pd", "Pd", "Pd", "Pd", "Pd", "Pd", "Pd", "Pd", "Pd", "Pd", "Pd", "Pd", "Pd", "Pd", "Pd", "Pd", "Pd", "Pd", "Pd", "Pd", "Pd", "Pd", "Pd", "Pd", "Pd", "Pd", "Pd", "Pd", "Pd", "Pd", "Pd", "Pd", "Pd", "Pd", "Pd", "Pd", "Pd", "Pd", "Pd", "Pd", "Pd", "Pd", "Pd", "Pd", "Pd"], "positions_angstrom": [[5.238, 4.627, 5.5], [3.67, 11.279, 5.5], [2.101, 17.931, 5.5], [0.214, 2.833, 6.097], [4.158, 9.485, 6.097], [2.589, 16.138, 6.097], [0.276, 0.993, 5.628], [4.22, 7.646, 5.628], [2.652, 14.298, 5.628], [2.724, 0.576, 6.55], [1.156, 7.229, 6.55], [5.099, 13.881, 6.55], [1.899, 3.075, 6.663], [5.842, 9.727, 6.663], [4.274, 16.38, 6.663], [5.02, 6.116, 6.748], [3.451, 12.768, 6.748], [1.883, 19.42, 6.748], [4.558, 2.713, 7.479], [2.99, 9.365, 7.479], [1.421, 16.017, 7.479], [3.505, 5.5, 7.644], [1.936, 12.152, 7.644], [5.88, 18.804, 7.644], [2.895, 1.831, 7.968], [1.326, 8.483, 7.968], [5.27, 15.136, 7.968], [0.696, 5.204, 8.106], [4.64, 11.856, 8.106], [3.071, 18.508, 8.106], [1.092, 0.964, 8.439], [5.036, 7.617, 8.439], [3.467, 14.269, 8.439], [3.882, 0.627, 9.082], [2.314, 7.279, 9.082], [0.745, 13.931, 9.082], [2.202, 5.169, 9.203], [0.634, 11.821, 9.203], [4.577, 18.474, 9.203], [2.566, 3.295, 9.241], [0.997, 9.947, 9.241], [4.941, 16.599, 9.241], [5.359, 2.99, 10.235], [3.804, 9.649, 10.235], [2.224, 16.294, 10.204], [0.117, 1.152, 10.197], [4.066, 7.812, 10.194], [2.514, 14.461, 10.192], [3.986, 5.61, 10.286], [2.438, 12.272, 10.268], [0.848, 18.923, 10.257], [1.268, 5.326, 10.943], [5.241, 11.996, 10.945], [3.634, 18.615, 10.935], [1.682, 1.1, 11.204], [5.634, 7.757, 11.202], [4.085, 14.435, 11.202], [4.944, 4.456, 11.492], [3.4, 11.134, 11.483], [1.777, 17.752, 11.46], [4.412, 0.808, 11.715], [2.854, 7.483, 11.708], [1.311, 14.143, 11.707], [3.4, 3.558, 12.171], [1.85, 10.279, 12.173], [5.709, 16.918, 12.122], [2.823, 0.16, 12.479], [1.269, 6.841, 12.479], [5.24, 13.512, 12.481], [0.534, 3.292, 12.844], [4.519, 9.989, 12.836], [2.846, 16.552, 12.826], [5.138, 5.758, 12.874], [3.594, 12.442, 12.854], [1.975, 19.038, 12.834], [2.146, 5.457, 13.68], [0.605, 12.182, 13.728], [4.468, 18.748, 13.723], [2.17, 3.493, 13.568], [0.626, 10.218, 13.579], [4.48, 16.8, 13.519], [2.53, 1.508, 13.827], [1.044, 8.251, 13.785], [5.01, 14.891, 13.818], [5.388, 15.583, 15.829], [4.558, 32.989, 15.83], [5.539, 20.645, 15.879], [4.048, 18.136, 15.82], [8.107, 15.624, 15.826], [7.342, 32.957, 15.772], [5.665, 25.556, 15.765], [4.231, 23.127, 15.902], [8.274, 20.662, 15.824], [6.812, 18.116, 15.82], [5.795, 30.512, 15.959], [4.37, 28.07, 15.86], [8.426, 25.575, 15.797], [6.956, 23.106, 15.875], [8.568, 30.508, 15.869], [7.115, 28.031, 15.855], [6.603, 16.513, 18.02], [5.898, 33.963, 18.038], [6.829, 21.498, 18.072], [5.357, 19.006, 18.058], [3.862, 16.546, 18.024], [8.64, 33.961, 17.999], [7.009, 26.474, 18.03], [5.552, 24.027, 18.068], [4.07, 21.498, 18.08], [8.106, 19.035, 18.024], [7.191, 31.485, 18.078], [5.714, 28.933, 18.084], [4.245, 26.456, 18.029], [8.299, 24.012, 18.065], [4.418, 31.492, 18.081], [8.467, 28.958, 18.073], [7.949, 17.405, 20.225], [6.47, 14.91, 20.225], [8.15, 22.394, 20.225], [6.672, 19.9, 20.225], [5.193, 17.405, 20.225], [3.714, 14.91, 20.225], [8.352, 27.383, 20.225], [6.873, 24.889, 20.225], [5.394, 22.394, 20.225], [3.916, 19.9, 20.225], [8.554, 32.373, 20.225], [7.075, 29.878, 20.225], [5.596, 27.383, 20.225], [4.117, 24.889, 20.225], [5.798, 32.373, 20.225], [4.319, 29.878, 20.225], [5.126, 15.742, 22.472], [4.453, 33.204, 22.472], [5.327, 20.731, 22.472], [3.848, 18.237, 22.472], [7.882, 15.742, 22.472], [7.21, 33.204, 22.472], [5.529, 25.72, 22.472], [4.05, 23.226, 22.472], [8.083, 20.731, 22.472], [6.604, 18.237, 22.472], [5.731, 30.71, 22.472], [4.252, 28.215, 22.472], [8.285, 25.72, 22.472], [6.806, 23.226, 22.472], [8.487, 30.71, 22.472], [7.008, 28.215, 22.472]]}, "run_times": ["search of a film's placings with PET-MAD (148 atoms): 97 s on 16 vCPUs (Intel Xeon).", "r²SCAN+rVV10 relaxation of a slab, 5 runs (64 to 148 atoms): 81 to 624 s each on 16 vCPUs (AMD EPYC).", "r²SCAN+rVV10 levels of a slab (148 atoms): 172 s on 16 vCPUs (AMD EPYC)."]}